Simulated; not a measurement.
{"formula": "Sr5Ga6O14", "space_group": "P2_1/c", "property": "point defect", "of": {"defect": "Dy on Sr's site", "site": ["Sr", "4e", 0.1593, 0.09, 0.469]}, "method": {"name": "HSE06 supercell at one k-point, with the atoms held where r²SCAN left them after a search in PBEsol, and corrected for its size, with the 4f electrons of Dy held in the core, as many as Dy³⁺ has", "program": "VASP 6.6.1, with our DFT code for the band gap and the permittivities, and pydefect 0.10.1 for the correction", "known_error": "This sort of defect wasn't checked systematically, but donors' levels deeper than 0.1 eV were 0.3 eV from measured ones on average, and anion vacancies' 0.5 eV; any level at which the 4f shell of Dy gains or loses an electron is missing, and so is any charge that needs one."}, "notes": ["Only the nearest neighbours are listed, so longer bonds may be left out.", "The remaining notes are on the crystal's structure and ground state.", "The measured crystal that matches it was made under high pressure, and may be only metastable at normal pressure.", "The gap in r²SCAN is typically 20 to 30% too narrow, by our tests."], "caution": "Some of these results are doubtful; see the notes after them.", "structure": {"cell": {"a": 8.156, "b": 8.191, "c": 10.894, "beta": 92.33}, "sites": [["Sr", "2a", 0, 0, 0], ["Sr", "4e", 0.1593, 0.09, 0.469], ["Sr", "4e", 0.4083, 0.7477, 0.0026], ["Ga", "4e", 0.1043, 0.7287, 0.7394], ["Ga", "4e", 0.2688, 0.0862, 0.753], ["Ga", "4e", 0.3867, 0.0598, 0.2122], ["O", "4e", 0.1015, 0.1816, 0.8377], ["O", "4e", 0.1058, 0.7208, 0.9056], ["O", "4e", 0.1633, 0.5774, 0.1618], ["O", "4e", 0.228, 0.5819, 0.6515], ["O", "4e", 0.3369, 0.2381, 0.6387], ["O", "4e", 0.4133, 0.0586, 0.3771], ["O", "4e", 0.4243, 0.0104, 0.8654]], "relaxed_in": "r²SCAN", "starting_structure": "a measured one from the Crystallography Open Database"}, "values": {"host_band_gap_eV": 4.76, "stable_charges": [1, 0, -1], "transition_levels": [{"charges": "+1/0", "above_valence_band_eV": 4.72, "below_conduction_band_eV": 0.04, "kind": "shallow donor"}, {"charges": "0/-1", "above_valence_band_eV": 4.74, "below_conduction_band_eV": 0.02}]}, "ground_state": {"method": "r²SCAN", "program": "our DFT code", "energy_above_hull_meV_per_atom": 4, "magnetic_order": "none"}, "notes_on_the_results": {"notes": ["Charges from +1 to −1 were calculated, in a supercell of 100 atoms whose images lie 11.6 Å apart. There, at one mean-value k-point, away from Γ, VASP relaxed eleven defect structures with PBEsol, and then, with r²SCAN, the best at each charge that the defect held. A relaxation stops, often at its first step in the second functional, once it is predicted to gain under 4 meV more in the first or 8 meV in the second, and that gain is counted. One that runs out of steps may have up to 50 meV left. The size correction (after Kumagai and Oba) uses a static permittivity of 8.2 to 12.2 by axis. Of three sites it is on the one that is lowest at a charge of +1, by 0.17 and 0.21 eV in PBEsol. Its other charges were started only there, and on another site its levels may differ.", "VASP then ran HSE06 on three of the defect's structures and on the perfect cell, with the atoms held. Those are the states that were stable in r²SCAN or might become so, and the hybrid hasn't tested any other charge. The valence-band top is the perfect cell's highest level, moved by r²SCAN's step from its k-point to the true top, and the gap of 4.8 eV is HSE06's by our DFT code.", "As the Fermi level rises through the gap, the defect's charge goes from +1 to 0, then −1. (+1/0) is shallow: no deeper state of its electron was found, and a hydrogen-like model with a calculated band mass of 0.37 free-electron masses binds it by roughly 0.045 eV. (0/−1) lies 4.74 eV above the valence-band top and 0.02 eV below the conduction-band bottom.", "Counting from the valence-band top, the study from r²SCAN's energies, in the same gap, has (+1/0) at 4.51 eV; (0/−1) unsettled at 4.68 eV. That study's energy at a charge of 0 isn't plain r²SCAN's, whose self-interaction tends to spread a carrier. The trapped electron's energy is taken from its orbital, as calculated in the same structure without that carrier. Not all of that study's levels are settled.", "At a charge of +1, it has 6 O at 2.15 to 2.61 Å, where Sr had 6 O at 2.35 to 2.82 Å. At a charge of −1, it has 5 O at 2.09 to 2.39 Å, where Sr had 6 O at 2.35 to 2.82 Å (of which 1 O is now 3.05 Å away), and lies 0.3 Å off the site, and one O atom has moved 1.0 Å towards the defect's site.", "The 4f electrons of Dy are held in the core, so any band edge, level or trapping that they would bring is left out. At a charge of −1 the extra electrons spread widely from each of the search's usual starting structures that settled in PBEsol, whose conduction band lies too low. So four distorted starting structures were relaxed again at a k-point where that band lies 0.61 eV higher. The lowest structure that kept those electrons localised was relaxed in r²SCAN at the usual k-point, and kept them there too.", "A shallow level's depth isn't the hybrid's own, since the model takes its mass and permittivity from the study in r²SCAN. The level (0/−1) lies so near the conduction-band bottom that the charge −1 may not be stable. HSE06 often makes so wide a gap too narrow, by a few tenths of an eV or, in the widest, by over 2 eV, so levels may lie further from one edge or both than is given, and one just inside the true gap may be missed."]}, "run_times": {"this_property": ["Our DFT code, r²SCAN single point (50 atoms, 18 k-points): 12 s on 16 vCPUs (AMD EPYC).", "Our DFT code, HSE06 single point with band energies (50 atoms, 8 k-points, bands at 1 k-point): 2.8 min on 32 vCPUs (AMD EPYC).", "Our DFT code, r²SCAN single point with band energies (50 atoms, 36 k-points, bands at 4 k-points): 19 s on 16 vCPUs (AMD EPYC).", "Our DFT code, r²SCAN DFPT Γ-point phonons, permittivity and Born charges with their ground state (50 atoms, 18 k-points, further k-points of its own for the field's response): 5.1 min on 16 vCPUs (AMD EPYC).", "pydefect, finite-size charge corrections, 20 runs: 2 to 4 s each on 4 vCPUs, summing to 48 s.", "Its runs, timed or not, include those on the perfect crystal, and the semilocal search for the defect's structures."]}}